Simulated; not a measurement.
{"formula": "V6WMo", "space_group": "Amm2", "property": "electric field gradients and quadrupole couplings", "method": {"name": "r²SCAN", "program": "dft", "known_error": "In our tests on 74 crystals, none a known magnet or with a U, 83 quadrupole couplings lay typically 10% from the measured ones, but small ones can be far off, and in four salts with nearly degenerate d orbitals Fe's Mössbauer splittings were mostly 1.6 to 3 times too large."}, "notes": ["Spin–orbit coupling is left out, which can move the gradients at and beside W. In our tests it moved some heavy elements' by next to nothing, and Bi's in Bi₂Se₃ by over half.", "The gradients are those of the magnetic state, whose order, uneven filling of the orbitals or slight distortion can give a site a gradient or an asymmetry that the structure's symmetry forbids. An NQR line leaves out the hyperfine field of that order, which would split it."], "caution": "Some of these results are doubtful; see the notes after them.", "structure": {"cell": {"a": 4.302, "b": 6.065, "c": 8.538}, "sites": [["V", "2a", 0, 0, 0], ["V", "2b", 0.5, 0, 0.2397], ["V", "4d", 0, 0.2483, 0.7431], ["V", "4e", 0.5, 0.2496, 0.9942], ["W", "2a", 0, 0, 0.4894], ["Mo", "2b", 0.5, 0, 0.7464]], "relaxed_in": "r²SCAN", "starting_structure": "a calculated one from the Alexandria database"}, "values": {"sites": null}, "ground_state": {"method": "r²SCAN", "program": "dft", "energy_above_hull_meV_per_atom": 8, "magnetic_order": "antiferromagnetic"}, "notes_on_the_results": {"notes": ["The gradients are for atoms at rest. Vzz is the tensor's principal value of largest size, in 10²¹ V/m², and η its asymmetry. C_Q is the size of eQVzz/h, for ⁵¹V, which has spin 7/2 and Q = −52 mb (Stone, IAEA, INDC(NDS)-0833, 2021). A site's number counts its element's sites in the structure's order. None is given as a value, since a gradient at V didn't settle.", "The gradient at V1 didn't settle, since its Vzz of about −0.08 changes by 0.06 on a coarser mesh of k-points.", "At V2, Vzz = +0.45 along b and η = 0.25, so ⁵¹V has C_Q = 0.568 MHz and its highest NQR line at 0.121 MHz. A coarser mesh of k-points changes it by 6%.", "At V3, Vzz = −1.12 towards a neighbouring W and η = 0.43, so ⁵¹V has C_Q = 1.41 MHz and its highest NQR line at 0.297 MHz.", "At V4, Vzz = +0.75 at 17° to its shortest bond (to V) and η = 0.68, so ⁵¹V has C_Q = 0.944 MHz and its highest NQR line at 0.192 MHz.", "By Löwdin's projections, V2's d orbitals hold 3.94 electrons, and dxy + dx²−y² − (dxz + dyz)/2 − dz² is −0.01, with z along the axis of Vzz; V3's d orbitals hold 3.98 electrons, and dxy + dx²−y² − (dxz + dyz)/2 − dz² is −0.03, with z along the axis of Vzz; V4's d orbitals hold 3.99 electrons, and dxy + dx²−y² − (dxz + dyz)/2 − dz² is +0.01, with z along the axis of Vzz. These counts move charge from anions to cations, so they compare only between sites with like neighbours, and to about 0.03 electron. A positive imbalance makes Vzz more positive, but uneven p orbitals, which aren't counted, often outweigh it.", "Vzz at other sites: W +2.10, Mo +0.42. Vzz at Mo is unsure, since it changes much with the k-points.", "At another element's site that isn't called unsure, a coarser mesh of k-points may change the gradient by up to a quarter, or by 0.04 × 10²¹ V/m² where it is small.", "The remaining notes are on the crystal's structure and ground state.", "DFT often gives a metal weak moments that the real one lacks, so this one's may not be real."]}, "run_times": {"this_property": ["r²SCAN single point with electric field gradients, 2 runs (16 atoms, spin-polarised): 89 s (384 k-points) and 7.5 min (864 k-points) on 16 vCPUs.", "r²SCAN single point (16 atoms, 384 k-points, spin-polarised): 2.0 min on 16 vCPUs (AMD EPYC).", "Together these used 2.9 vCPU-hours."]}}